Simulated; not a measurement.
{"formula": "Y4Ag2AuGa", "space_group": "R-3m", "property": "Mössbauer parameters", "of": {"nucleus": "197Au"}, "method": {"name": "r²SCAN", "program": "dft", "known_error": "Those of linear gold(I) were 11 to 38% too small, and those of square-planar gold(III) up to 1.9 mm/s off, most of all where the measured one is near zero."}, "notes": ["Spin–orbit coupling is left out, which can move the gradients at and beside Au. In our tests it moved some heavy elements' by next to nothing, and Bi's in Bi₂Se₃ by over half.", "The line was fitted to shifts from −1.47 to +2.45 mm/s, so one outside that range may be further off."], "structure": {"cell": {"a": 5.088, "c": 25.018}, "sites": [["Y", "6c", 0, 0, 0.1241], ["Y", "6c", 0, 0, 0.3741], ["Ag", "6c", 0, 0, 0.2476], ["Au", "3a", 0, 0, 0], ["Ga", "3b", 0, 0, 0.5]], "relaxed_in": "r²SCAN", "starting_structure": "a calculated one from the Alexandria database"}, "values": {"sites": {"Au": {"isomer_shift_mm_per_s": null, "quadrupole_splitting_mm_per_s": 0.02}}}, "ground_state": {"method": "r²SCAN", "program": "dft", "energy_above_hull_meV_per_atom": 21, "magnetic_order": "none"}, "notes_on_the_results": {"notes": ["The parameters are for atoms at rest. Velocities are for the γ ray of 77.3 keV. The splitting has the sign of eQVzz, for the ground level's tabulated quadrupole moment Q of +547 mb (Stone, IAEA, INDC(NDS)-0833, 2021).", "At Au the isomer shift comes out as +5.76 mm/s.", "At Au, a coarser mesh of k-points changes the quadrupole splitting by 0.02 mm/s.", "So its gradient, in 10²¹ V/m², isn't given as a value: Vzz = +0.143 along c (towards a neighbouring Y) and η = 0.", "By Löwdin's projections in the DFT code, Au's d orbitals hold 9.57 electrons, and dxy + dx²−y² − (dxz + dyz)/2 − dz² is 0.00, with z along the axis of Vzz. These counts move charge from anions to cations, so they compare only between sites with like neighbours, and to about 0.03 electron. A positive imbalance makes Vzz more positive, but uneven p orbitals, which aren't counted, often outweigh it.", "The isomer shift is against a source in Pt, from the density at the nucleus by a straight line that is fitted to the measured shifts of 12 sites. It misses those by nearly a fifth of their range, so the shift isn't given as a value."]}, "run_times": {"this_property": ["r²SCAN single point with electric field gradients (8 atoms, 2,048 k-points): 53 s on 4 vCPUs (Intel Xeon).", "r²SCAN single point with electric field gradients on a coarser k-mesh as a check (8 atoms, 1,323 k-points): 40 s on 4 vCPUs (Intel Xeon).", "r²SCAN single point (8 atoms, 500 k-points): 22 s on 4 vCPUs (AMD EPYC).", "Together these used 7.7 vCPU-minutes."]}}